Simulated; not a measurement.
{"formula": "K3SmAc2Te6", "space_group": "C2/m", "property": "band gap", "method": {"name": "HSE06, without phonons or spin–orbit coupling, but for the values that name the coupling", "program": "our DFT code", "known_error": "In our tests on six semiconductors with 4f electrons in the core, HSE06's gap was narrower than the measured one, mostly an edge of absorption, by 0.35 eV on average and by up to 0.6."}, "notes": ["HSE06's band edges were sought on its k-mesh, at points where the ground state's bands lie at or near their edges, and where its own levels pointed to a narrower gap. So a place that symmetry doesn't fix is usually taken from those bands, and is only rough.", "Real 4f levels can lie within the gap, and absorb light below it.", "Coordinates of k are in the reciprocal axes of the conventional cell.", "The remaining notes are on the crystal's structure and ground state.", "Sm is calculated as trivalent, with its 4f electrons held in the core, so their moment and levels are left out. Its PAW file is pslibrary's, regenerated with an added f projector that was set by agreement with VASP.", "Sm's empty 4f level may really lie below the conduction band, and narrow the gap.", "The ground state's values with spin–orbit coupling are our DFT code's without it, plus the changes that VASP finds in r²SCAN, since our DFT code can't add it with our PAW files that hold 4f electrons in the core."], "caution": "The crystal's structure or ground state is in some doubt; see the notes after the results.", "structure": {"cell": {"a": 21.184, "b": 4.722, "c": 9.786, "beta": 105.99}, "sites": [["K", "2a", 0, 0, 0], ["K", "4i", 0.3316, 0, 0.6652], ["Sm", "2c", 0, 0, 0.5], ["Ac", "4i", 0.3359, 0, 0.1704], ["Te", "4i", 0.1556, 0, 0.588], ["Te", "4i", 0.1716, 0, 0.0729], ["Te", "4i", 0.498, 0, 0.2787]], "relaxed_in": "r²SCAN+rVV10", "starting_structure": "a calculated one from the Alexandria database"}, "values": {"band_gap_eV": 2.28, "gap_type": "indirect", "valence_top_at": "Γ", "conduction_bottom_at": "zone-boundary point k = (1, 0, 0)", "least_direct_gap_eV": 2.42, "least_direct_gap_at": "near k = (0.44, 0, 0)", "band_gap_with_spin_orbit_eV": 2.0, "least_direct_gap_with_spin_orbit_eV": 2.15}, "ground_state": {"method": "r²SCAN+rVV10", "program": "our DFT code", "energy_above_hull_meV_per_atom": 9, "band_gap_eV": 1.92, "band_gap_with_spin_orbit_eV": 1.64, "magnetic_order_without_4f_moments": "none"}, "notes_on_the_results": {"notes": ["The gap with spin–orbit coupling is HSE06's, less the 0.28 eV that the coupling takes from the gap in VASP's r²SCAN on this structure. That is only an estimate, and may be too wide, since VASP's band edges weren't searched for. The least direct gap with it is estimated in the same way. The coupling can't be added in our DFT code, since our PAW files with 4f electrons in the core are only scalar-relativistic.", "The remaining notes are on the crystal's structure and ground state.", "The ground state's band edges weren't searched for again with spin–orbit coupling, so its gap with that may be too wide."]}, "run_times": {"this_property": ["Our DFT code, HSE06 single point with band energies (12 atoms, 15 k-points, bands at 7 k-points): 3.8 min on 32 vCPUs (Intel Xeon)."]}}